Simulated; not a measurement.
{"formula": "Li2P2S6", "space_group": "C2/m", "property": "band gap", "method": {"name": "HSE06, without phonons or spin–orbit coupling, but for the values that name the coupling", "program": "dft", "known_error": "In our tests on 150 semiconductors to which it gave 1 to 4 eV, HSE06 missed the measured gap by 0.3 eV on average, and was up to about 1 eV too narrow in ionic ones."}, "notes": ["Coordinates of k are in the reciprocal axes of the conventional cell."], "values": {"band_gap_eV": 2.87, "gap_type": "indirect", "valence_top_at": "Γ", "conduction_bottom_at": "zone-boundary point k = (0, 0, 0.5)", "least_direct_gap_eV": 3.24, "least_direct_gap_at": "Γ", "band_gap_with_spin_orbit_eV": 2.87}, "structure": {"cell": {"a": 11.231, "b": 7.065, "c": 6.61, "beta": 125.88}, "sites": [["Li", "4g", 0, 0.2423, 0], ["P", "4i", 0.1519, 0, 0.5769], ["S", "4h", 0, 0.2205, 0.5], ["S", "4i", 0.1943, 0, 0.3226], ["S", "4i", 0.3199, 0, 0.9344]], "relaxed_in": "r²SCAN", "starting_structure": "a measured one from the Crystallography Open Database"}, "ground_state": {"method": "r²SCAN", "program": "dft", "energy_above_hull_meV_per_atom": 16, "band_gap_eV": 2.12, "magnetic_order": "none"}, "notes_on_the_results": {"notes": ["Spin–orbit coupling doesn't change the gap in r²SCAN on this structure, and so is taken not to change HSE06's."]}, "run_times": {"this_property": ["HSE06 single point with band energies (10 atoms, 48 k-points, bands at 4 k-points): 10 s on 16 vCPUs (AMD EPYC).", "r²SCAN+SOC single point with band energies (10 atoms, 48 k-points, with a search for the band edges over many further k-points): 7 s on 16 vCPUs (AMD EPYC).", "Together these used 4.5 vCPU-minutes.", "Of these, the runs added for a study of the band edges with spin–orbit coupling (methods run: r²SCAN+SOC) used 1.9 vCPU-minutes.", "A calculation may also rest on runs that weren't added for it."]}}